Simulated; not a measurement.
{"material": "C2/c Cu₆Sn₅(100) on R32 Ni₃Se₂(01-12)", "family": "joints between two conductors", "design": {"substrate": "Ni3Se2", "film": "Cu6Sn5", "fit": 1}, "method": "One abrupt interface between two stoichiometric slabs in vacuum, at 0 K, with the film strained to the substrate. Indices are on the axes of each space group's standard setting. Each crystal was relaxed beforehand in r²SCAN+rVV10 in VASP. The learned potential PET-MAD ranked its faces and endings, and with D3 chose the arrangement, and but for magnetic metals and some other magnets set the film's thinning and inner displacements and each slab's far face, which DFT holds as they are. r²SCAN+rVV10 in our DFT code (PAW, 480 eV, dipole correction) relaxed up to 6 Å on each side of the interface, and the same atoms of each slab alone, for up to three pairs of endings. The values are those of the pair with the highest work of separation less the cost of its two cuts, which is the potential's less what the bare slabs gain in DFT.", "check_against_measurements": {"summary": "The works were compared with published values for 30 pairs. The 6 pairs of solid elements, whose values rest on estimated surface energies, were 0.27 J/m² off (root mean square), but the 24 of a metal on a carbide, nitride or boride, mostly measured as liquid drops and then raised by 28% (the median by which the solid metals' calculated surface energies exceed their liquids' measured surface tensions), were 1.3 J/m² too high on average, and their differences hardly beat predicting none (1.15 against 1.26 J/m²). The work functions of 41 faces, nearly all of elements, were 0.31 eV off, and 0.11 eV too low on average. Works between other compounds, and the distance, are unchecked. About a fifth of the library was added after this comparison: most of its magnets, ordered alloys and semimetals, every crystal of over 24 atoms, and those with Pr, Nd or a noble gas.", "properties": {"work of separation": {"bar": "missed, with an error in a change of 1.18 J/m², against a bar of 0.45 and 1.44 for predicting no change", "least_change_taken_as_resolved": "1.45 J/m²"}, "contact potential": {"bar": "missed, with an error in a change of 0.41 eV, against a bar of 0.30 and 0.82 for predicting no change", "least_change_taken_as_resolved": "0.45 eV"}}}, "warnings": ["Nothing tests how far the two crystals would react in time, or whether this interface could be grown. Other faces, endings or oxygen contents can give very different values."], "caution": "Some of these results are doubtful; see the notes after them.", "substrate": {"formula": "Ni3Se2", "space_group": "R32", "lattice_lengths_A": [5.96, 5.96, 7.173], "face": "(01-12)", "cells_in_the_ending": 1, "outer_planes_before_relaxing": "Se, Ni at 0.8 Å, Ni at 1.5 Å, Ni at 2.3 Å (the cut goes through a plane of Se₂, and leaves it partly filled, with Se)", "on_the_relaxed_bare_face": "each element's outermost atom lies at a depth of 0.0 Å for Se and 0.8 Å for Ni", "bare_work_function_eV": 4.9}, "film": {"formula": "Cu6Sn5", "space_group": "C2/c", "lattice_lengths_A": [10.944, 7.237, 9.824], "face": "(100)", "cells_in_the_ending": 1, "outer_planes_before_relaxing": "Cu₂Sn₂, Cu₂Sn₂ at 1.2 Å, Cu₄Sn₂ at 2.3 Å", "on_the_relaxed_bare_face": "each element's outermost atom lies at a depth of 0.0 Å for Sn and 0.3 Å for Cu", "note": "The lattice lengths are the unstrained crystal's, and the bare levels the strained film's.", "bare_work_function_eV": 4.59}, "fit": "1 cell of Cu₆Sn₅(100) on 3 of Ni₃Se₂(01-12), with [010] along [2-201], in 74.9 Å² and 126 atoms; the film is strained by +4.7% and +0.7% in the plane and −2.0% along its normal", "values": {"work_of_separation_J_per_m2": 1.49, "shortest_distance_across_A": 2.33, "contact_potential_eV": -0.31}, "standard_errors": {"work_of_separation_J_per_m2": 0.02, "contact_potential_eV": 0.03, "shortest_distance_across_A": 0.03}, "definitions": {"work_of_separation_J_per_m2": "The energy to part the interface into two relaxed slabs, with the film still strained.", "shortest_distance_across_A": "The shortest distance between an atom of the substrate and one of the film.", "contact_potential_eV": "The film's work function less the substrate's, on the bare faces that join.", "standard_errors": "Rough allowances for tied endings, a field in a slab, charge in r²SCAN's bands or a semimetal's gap on the k-mesh. They aren't statistical, and leave out the method's own error."}, "search": ["the learned potential PET-MAD, with D3's dispersion, relaxed 48 placings of 3 pairs of endings, and has a work of separation of 1.75 J/m² for this one", "Ni₃Se₂ ends, before relaxing and in one cell of its face, in Se, Ni at 0.8 Å, Ni at 1.5 Å, Ni at 2.3 Å (the cut goes through a plane of Se₂, and leaves it partly filled, with Se)", "Cu₆Sn₅ ends, before relaxing and in one cell of its face, in Cu₂Sn₂, Cu₂Sn₂ at 1.2 Å, Cu₄Sn₂ at 2.3 Å"], "other_endings": ["in the same DFT with Cu₆Sn₅ ending in Cu₂Sn₂, Cu₂Sn₂ at 1.1 Å, Cu₂Sn₂ at 2.2 Å, which ranks 0.05 J/m² behind: contact potential −0.37 eV and work of separation 1.43 J/m², with a bare work function of 4.53 eV for Cu₆Sn₅ and Cu–Ni nearest across (its joined cell's furthest atom, of Se, moved 2.86 Å; less sure, for a rearranged joined cell)", "in the same DFT with Cu₆Sn₅ ending in Cu₂Sn₂, Cu₄Sn₂ at 1.2 Å, Cu₂Sn₂ at 2.3 Å, which ranks 0.05 J/m² behind: contact potential −0.37 eV and work of separation 1.44 J/m², with a bare work function of 4.53 eV for Cu₆Sn₅ and Cu–Se nearest across (its joined cell's furthest atom, of Se, moved 2.42 Å; less sure, for a rearranged joined cell and the start of a reaction or of mixing)", "another pair of endings ties with the first, in this ranking or in the potential's alone, so its values could have come first"], "bonding": "shortest distance across 2.33 Å (Cu–Ni, the film's atom first); contacts within 1.17 times their covalent radii and 0.7 Å of both atoms' shortest: Cu–Ni 10.7 per nm² at 2.33–2.80 Å, Cu–Se 5.3 per nm² at 2.38–2.84 Å, Sn–Ni 10.7 per nm² at 2.52–2.92 Å, Sn–Se 2.7 per nm² at 2.69–3.00 Å", "structure": {"cell_A": [[4.19, 5.96, 0.0], [-8.38, 5.96, 0.0], [0.0, 0.0, 40.96]], "symbols": "Se Ni Ni Ni Se Se Ni Ni Ni Se Se Ni Ni Ni Se Se Ni Ni Ni Se Se Ni Ni Ni Se Se Ni Ni Ni Se Se Ni Ni Ni Se Se Ni Ni Ni Se Se Ni Ni Ni Se Se Ni Ni Ni Se Se Ni Ni Ni Se Se Ni Ni Ni Se Sn Sn Cu Cu Sn Sn Cu Cu Cu Cu Cu Cu Sn Sn Cu Cu Sn Sn Cu Cu Sn Sn Sn Sn Cu Cu Sn Sn Cu Cu Cu Cu Cu Cu Sn Sn Cu Cu Sn Sn Cu Cu Sn Sn Sn Sn Cu Cu Sn Sn Cu Cu Cu Cu Cu Cu Sn Sn Cu Cu Sn Sn Cu Cu Sn Sn", "substrate_atoms": 60, "positions_from_the_learned_potential_A": [[-3.42, 8.88, 6.8], [-1.33, 9.35, 7.62], [-0.01, 7.49, 8.47], [-3.34, 9.74, 9.03], [-3.18, 5.95, 9.72], [-1.24, 8.95, 9.87], [-1.12, 6.71, 10.53], [-4.29, 4.49, 11.25], [-3.23, 6.7, 11.98], [-3.18, 8.94, 12.68], [-1.16, 5.96, 12.79], [-1.1, 9.69, 13.47], [-0.05, 7.48, 14.22], [-3.16, 9.68, 14.95], [-3.11, 6.0, 15.6], [-1.06, 8.96, 15.76], [-1.05, 6.79, 16.6], [-4.34, 10.4, 17.1], [-3.13, 6.26, 17.94], [-1.13, 4.97, 18.05], [0.77, 2.92, 6.8], [-5.52, 9.35, 7.62], [-4.2, 7.49, 8.47], [0.85, 3.78, 9.03], [-7.37, 5.95, 9.72], [-5.43, 8.95, 9.87], [-5.31, 6.71, 10.53], [-4.29, 10.45, 11.25], [-7.42, 6.7, 11.98], [1.01, 2.98, 12.68], [-5.35, 5.96, 12.79], [-5.29, 9.68, 13.48], [-4.2, 7.46, 14.19], [0.93, 3.69, 15.01], [-7.38, 5.95, 15.7], [-5.32, 8.91, 15.69], [-5.22, 6.7, 16.4], [-0.48, 2.76, 17.84], [-7.38, 6.52, 18.04], [-5.25, 5.4, 18.27], [-3.42, 2.92, 6.8], [-1.33, 3.39, 7.62], [-0.01, 1.53, 8.47], [-3.34, 3.78, 9.03], [1.01, 5.95, 9.72], [-1.24, 2.99, 9.87], [3.07, 6.71, 10.53], [-0.1, 4.49, 11.25], [0.96, 6.7, 11.98], [-3.18, 2.98, 12.68], [3.03, 5.96, 12.79], [-1.1, 3.71, 13.46], [-0.04, 1.47, 14.2], [-3.2, 3.76, 14.94], [0.99, 5.93, 15.62], [-1.19, 2.84, 15.66], [2.99, 6.64, 16.55], [-0.93, 9.11, 18.06], [1.5, 4.75, 17.59], [1.6, 2.74, 18.78], [0.32, 5.55, 34.16], [-2.79, 10.05, 34.15], [3.0, 5.04, 33.86], [-1.42, 7.68, 33.86], [-3.56, 6.17, 33.23], [-0.49, 1.61, 33.24], [-1.66, 4.01, 32.97], [-6.21, 6.48, 32.96], [1.79, 5.83, 31.9], [-2.56, 8.56, 31.9], [-3.9, 11.18, 31.86], [-1.1, 6.21, 31.86], [-5.29, 8.89, 32.23], [0.58, 8.31, 32.22], [-7.29, 7.5, 30.94], [-2.96, 4.7, 30.93], [-5.64, 4.88, 30.9], [0.03, 4.01, 30.9], [0.54, 6.62, 29.91], [-3.72, 9.49, 29.92], [3.25, 6.04, 29.7], [-2.28, 7.11, 29.7], [-2.63, 2.94, 28.97], [-5.53, 7.76, 28.96], [0.06, 2.39, 28.75], [-4.11, 5.4, 28.75], [-2.12, 9.87, 27.82], [0.72, 4.97, 27.82], [-0.46, 7.46, 27.78], [-4.85, 10.17, 27.78], [-1.1, 3.24, 26.7], [-5.29, 6.22, 26.7], [1.68, 2.73, 26.7], [-3.88, 3.74, 26.7], [0.18, 0.57, 26.7], [-2.37, 5.9, 26.7], [2.45, 4.98, 25.62], [-1.54, 8.23, 25.62], [-4.27, 8.52, 25.59], [1.27, 7.46, 25.58], [-2.26, 4.09, 24.65], [-6.47, 7.03, 24.65], [0.43, 3.53, 24.43], [-5.05, 4.67, 24.44], [-1.24, 6.44, 23.69], [-4.1, 11.19, 23.65], [1.46, 5.84, 23.5], [-2.63, 8.87, 23.44], [-4.88, 7.37, 22.51], [-2.12, 2.45, 22.6], [-3.36, 4.93, 22.47], [0.69, 1.71, 22.56], [0.37, 6.73, 21.44], [-3.77, 9.55, 21.32], [2.95, 6.27, 21.43], [-2.43, 7.3, 21.42], [1.73, 3.98, 21.48], [-0.78, 9.25, 20.91], [-0.31, 2.43, 20.4], [-4.09, 5.87, 20.32], [-7.06, 5.96, 20.6], [-1.36, 4.9, 20.74], [-0.74, 7.09, 19.24], [-4.99, 10.77, 19.39], [1.95, 7.08, 18.91], [-3.34, 8.62, 18.78]], "relaxed_positions_A": [[-3.42, 8.88, 6.8], [-1.33, 9.35, 7.62], [-0.01, 7.49, 8.47], [-3.34, 9.74, 9.03], [-3.18, 5.95, 9.72], [-1.24, 8.95, 9.87], [-1.12, 6.71, 10.53], [-4.29, 4.49, 11.25], [-3.23, 6.7, 11.98], [-3.18, 8.94, 12.68], [-1.16, 5.96, 12.79], [-1.09, 9.68, 13.47], [-0.05, 7.48, 14.23], [-3.15, 9.67, 14.95], [-3.1, 5.99, 15.58], [-1.04, 8.95, 15.76], [-1.01, 6.78, 16.64], [-4.34, 10.4, 17.08], [-3.11, 6.29, 17.94], [-1.18, 4.95, 18.08], [0.77, 2.92, 6.8], [-5.52, 9.35, 7.62], [-4.2, 7.49, 8.47], [0.85, 3.78, 9.03], [-7.37, 5.95, 9.72], [-5.43, 8.95, 9.87], [-5.31, 6.71, 10.53], [-4.29, 10.45, 11.25], [-7.42, 6.7, 11.98], [1.01, 2.98, 12.68], [-5.35, 5.96, 12.79], [-5.28, 9.68, 13.49], [-4.21, 7.47, 14.19], [0.9, 3.65, 15.02], [-7.36, 5.95, 15.67], [-5.33, 8.9, 15.68], [-5.2, 6.67, 16.39], [-0.45, 2.76, 17.83], [-7.35, 6.47, 18.0], [-5.21, 5.37, 18.25], [-3.42, 2.92, 6.8], [-1.33, 3.39, 7.62], [-0.01, 1.53, 8.47], [-3.34, 3.78, 9.03], [1.01, 5.95, 9.72], [-1.24, 2.99, 9.87], [3.07, 6.71, 10.53], [-0.1, 4.49, 11.25], [0.96, 6.7, 11.98], [-3.18, 2.98, 12.68], [3.03, 5.96, 12.79], [-1.09, 3.71, 13.47], [-0.04, 1.48, 14.2], [-3.21, 3.75, 14.93], [0.99, 5.9, 15.62], [-1.21, 2.8, 15.66], [2.99, 6.6, 16.58], [-0.93, 9.09, 18.06], [1.51, 4.73, 17.59], [1.62, 2.7, 18.77], [0.32, 5.54, 34.14], [-2.8, 10.04, 34.13], [3.0, 5.03, 33.84], [-1.42, 7.68, 33.84], [-3.56, 6.16, 33.21], [-0.5, 1.6, 33.22], [-1.67, 4.01, 32.95], [-6.22, 6.48, 32.94], [1.79, 5.83, 31.88], [-2.57, 8.56, 31.88], [-3.9, 11.18, 31.83], [-1.1, 6.2, 31.84], [-5.3, 8.89, 32.21], [0.57, 8.3, 32.2], [-7.3, 7.5, 30.91], [-2.97, 4.69, 30.9], [-5.64, 4.87, 30.88], [0.03, 4.0, 30.88], [0.53, 6.61, 29.89], [-3.73, 9.48, 29.9], [3.25, 6.04, 29.68], [-2.29, 7.11, 29.68], [-2.64, 2.94, 28.95], [-5.54, 7.76, 28.94], [0.05, 2.38, 28.73], [-4.12, 5.4, 28.73], [-2.13, 9.87, 27.79], [0.71, 4.96, 27.8], [-0.47, 7.45, 27.75], [-4.86, 10.16, 27.76], [-1.11, 3.23, 26.68], [-5.3, 6.21, 26.68], [1.68, 2.72, 26.68], [-3.89, 3.74, 26.68], [0.17, 0.57, 26.68], [-2.38, 5.89, 26.68], [2.44, 4.97, 25.6], [-1.55, 8.22, 25.6], [-4.28, 8.51, 25.57], [1.26, 7.46, 25.56], [-2.27, 4.08, 24.63], [-6.48, 7.02, 24.63], [0.42, 3.52, 24.41], [-5.06, 4.66, 24.41], [-1.27, 6.44, 23.69], [-4.12, 11.2, 23.64], [1.43, 5.82, 23.47], [-2.63, 8.87, 23.41], [-4.9, 7.35, 22.5], [-2.11, 2.44, 22.61], [-3.35, 4.94, 22.48], [0.67, 1.69, 22.55], [0.37, 6.75, 21.42], [-3.78, 9.54, 21.32], [2.93, 6.3, 21.38], [-2.45, 7.26, 21.4], [1.77, 3.96, 21.49], [-0.85, 9.28, 20.97], [-0.29, 2.45, 20.39], [-4.09, 5.82, 20.3], [-7.09, 5.96, 20.58], [-1.34, 4.88, 20.77], [-0.8, 7.09, 19.26], [-4.99, 10.8, 19.36], [1.9, 7.1, 18.89], [-3.36, 8.66, 18.76]], "largest_force_eV_per_A": 0.022}, "notes_on_the_results": {"warnings": ["The joined cell has rearranged, moving an atom of Se in Ni₃Se₂ by 3.6 Å, and another search could end elsewhere.", "The crystals have begun to react or mix, and the values include that. These atoms have lost at least half of their shortest bonds to their own crystal, and are bonded to the other: 1 Ni of Ni₃Se₂ (from Ni to Cu)."]}, "run_times": ["structure search with the learned potential PET-MAD and D3 (126 atoms): 359 s on 16 vCPUs (AMD EPYC).", "r²SCAN+rVV10 relaxation of a slab in our DFT code, 7 runs (60 to 126 atoms): 57 to 393 s each on 16 vCPUs (AMD EPYC).", "r²SCAN+rVV10 single point of a slab in our DFT code, 3 runs (126 atoms): 295 to 349 s each on 60 vCPUs (AMD EPYC, Intel Xeon).", "r²SCAN+rVV10 single point of a slab in our DFT code, 4 runs (60 to 66 atoms): 93 to 199 s each on 16 vCPUs (AMD EPYC)."]}